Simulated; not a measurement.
{"formula": "Ti6Al2Ge", "space_group": "P-62m", "property": "orbital make-up of the electronic states", "method": {"name": "r²SCAN, with Löwdin's projections of the states", "program": "our DFT code", "known_error": "In our tests on 61 crystals, our DFT code and VASP agreed within 0.05 eV on a centre and 1 point on a share nine times in ten, but another choice of orbitals often changes a share by 10 to 60% of itself, and typically moves a centre by 0.1 eV, or by 0.3 for an early metal's d and 0.7 for a metal's p."}, "notes": ["Our DFT code projects the states on free atoms' orbitals, made orthogonal by Löwdin's method, and our own script averages over energy, so counts and shares are approximate.", "A shell's centre is the mean energy of the middle 80% of its filled states, over all its element's atoms, and its marks are the means around their 10% and 90% points. Its count includes its share of the bonds, so a formally empty shell has one too.", "Energies are from the Fermi level, and states are counted down to −17 eV. A shell may have gaps between its marks, so its centre is a mean and needn't be a level. Weight in a distant band can pull a mark far out, and the centre too.", "Densities of states are of both spins, and are converged to about 5%, except beside narrow peaks and in dips. Those at the Fermi level are averaged over about 0.1 eV, so beside a steep edge they take in its tail.", "The rest of the states lies in shells that aren't named, such as most elements' outer s, or in no orbital, as between the atoms. Most metals' empty p shells aren't projected on, so their neighbours' counts and shares take in part of that weight.", "The remaining notes are on the crystal's structure and ground state.", "r²SCAN can give a metal moments that are too large, or that the real one lacks, and can choose the wrong order."], "caution": "The crystal's structure or ground state is in some doubt; see the notes after the results.", "values": {"filled_shells": {"Ti 3d": {"electrons_per_atom": 2.9, "centre_eV": -1.32, "lower_mark_eV": -3.6, "upper_mark_eV": -0.4}, "Al 3p": {"electrons_per_atom": 2.6, "centre_eV": -2.28, "lower_mark_eV": -4.8, "upper_mark_eV": -1.0}, "Ge 4s": {"electrons_per_atom": 1.4, "centre_eV": -9.24, "lower_mark_eV": -10.2, "upper_mark_eV": -6.2}, "Ge 4p": {"electrons_per_atom": 3.3, "centre_eV": -3.07, "lower_mark_eV": -4.7, "upper_mark_eV": -1.2}}, "states_at_the_fermi_level_per_eV_per_atom": 0.76, "mean_states_per_eV_per_atom_in_ranges_from_the_fermi_level": {"−1.5 to 0 eV": 1.04, "−0.3 to 0 eV": 0.59, "0 to 0.3 eV": 0.85, "0 to 1.5 eV": 0.94}, "shares_at_the_fermi_level_percent": {"Ti 3d": 87, "Al 3p": 5, "Ge 4p": 1, "the rest": 6}, "states_at_the_fermi_level_per_eV_per_atom_of_its_element": {"Ti 3d": 1.0, "Al 3p": 0.18, "Ge 4s": 0.008, "Ge 4p": 0.065}}, "structure": {"cell": {"a": 7.289, "c": 3.28}, "sites": [["Ti", "3f", 0.2698, 0, 0], ["Ti", "3g", 0.6094, 0, 0.5], ["Al", "2c", "1/3", "2/3", 0], ["Ge", "1b", 0, 0, 0.5]], "relaxed_in": "r²SCAN", "starting_structure": "a calculated one from the Alexandria database"}, "ground_state": {"method": "r²SCAN", "program": "our DFT code", "energy_above_hull_meV_per_atom": 51, "magnetic_order": "antiferromagnetic"}, "notes_on_the_results": {"notes": ["Within 1.5 eV of the Fermi level the density of states, per eV and atom and averaged over about 0.1 eV, is highest (1.93) at −0.75 eV. It stays above half of that from −1.08 to −0.53 eV. Within 1.5 eV of the Fermi level it is lowest (0.49) at −0.35 eV.", "The remaining notes are on the crystal's structure and ground state.", "In its magnetic order, a distortion strains the crystal by up to 0.3%, which is averaged out in the structure that is given."]}, "run_times": {"this_property": ["Our DFT code, r²SCAN single point with density of states (18 atoms, 6×6×6 k-mesh, 12×12×12 k-mesh for the density of states, spin-polarised): 2.5 min on 16 vCPUs (AMD EPYC)."]}}